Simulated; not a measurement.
{"formula": "La3CrIn3Ge2", "space_group": "P-62m", "property": "relaxed structure and formation energy", "method": {"name": "r²SCAN", "program": "dft", "known_error": "On magnetic metals in our tests, it missed measured formation enthalpies by 0.08 eV per atom and volumes by 2% on average. Its competing phases and elements may have used any of our builds. Put on one zero, their energies agreed within 0.13 meV per atom in nine of ten, but about one magnetic run in fifty ended in another state."}, "notes": ["A learned potential took the relaxation's first steps, and DFT finished it. No distortion of lower symmetry was looked for, except any that an order of spins or orbitals brings, so the crystal may be unstable against one.", "The hull is built from a list of measured and predicted phases of these elements, in the same method. Most of those were relaxed by a learned potential and then loosely by DFT, which in a few left the potential's cell as it was.", "In our tests the cohesive energies of 22 transition metals missed by 0.4 eV per atom on average, and a compound carries its elements' errors in proportion.", "The states at the Fermi level are averaged over about 0.1 eV.", "Our list of phases has no other structure of this formula, so none was compared.", "r²SCAN puts the magnetic metals Cr, Fe and Co too low in energy beside many of their compounds, so one that has been made can seem unstable, most of all where that element is among its competing phases. In our tests, the formation energies of CoSb, Co₂P, Zr₂Co, HfCo₂, FeGe, FeSi and Cr₃Si lay about 0.1 to 0.2 eV per atom above measured ones, but those of Pt's alloys with Cr or Fe (CrPt₃, FePt, FePt₃ and Fe₃Pt) lay about as far below.", "r²SCAN can give a metal moments that are too large, or that the real one lacks, and can choose the wrong order."], "values": {"formation_energy_eV_per_atom": -0.683, "energy_above_hull_meV_per_atom": 23, "cohesive_energy_eV_per_atom": 4.04, "band_gap_eV": 0.0, "states_at_fermi_level_per_eV_per_atom": 0.33, "unenhanced_sommerfeld_coefficient_mJ_per_K2_per_mol_of_atoms": 0.77, "density_g_per_cm3": 7.0, "volume_Å3_per_atom": 25.27, "magnetic_order": "antiferromagnetic", "kind_of_order_is_decided_in_this_method": true, "net_moment_μB_per_formula_unit": 0.0, "dimensions_of_bonding": 3, "is_polar": false, "nearest_neighbours_Å": {"Cr–In": 2.92, "In–Ge": 2.94, "La–Cr": 3.11}, "neighbours": {"La": "1 Cr at 3.11 Å, 4 Ge at 3.23 Å, 6 In (2 at 3.49 and 4 at 3.53 Å) and 4 La at 3.99 Å", "Cr": "6 In at 2.92 Å and 3 La at 3.11 Å", "In": "2 Cr at 2.92 Å, 2 Ge at 2.94 Å, 2 In at 3.20 Å and 6 La (2 at 3.49 and 4 at 3.53 Å)", "Ge": "3 In at 2.94 Å and 6 La at 3.23 Å"}, "lowest_mixture_of_other_formulas": [{"formula": "La2InGe2", "space_group": "P4/mbm", "share_of_atoms": 0.556, "formation_energy_eV_per_atom": -0.868, "structure_is_from": "the Materials Project"}, {"formula": "LaIn2", "space_group": "Imma", "share_of_atoms": 0.333, "formation_energy_eV_per_atom": -0.67, "structure_is_from": "the Materials Project"}, {"formula": "Cr", "share_of_atoms": 0.111}], "energy_above_that_mixture_meV_per_atom": 23}, "structure": {"cell": {"a": 7.613, "c": 4.532}, "sites": [["La", "3f", 0.4086, 0, 0], ["Cr", "1a", 0, 0, 0], ["In", "3g", 0.7575, 0, 0.5], ["Ge", "2d", "1/3", "2/3", 0.5]], "relaxed_in": "r²SCAN", "before_relaxation": {"source": "a calculated one from the Alexandria database", "space_group": "P-62m", "cell": {"a": 7.624, "c": 4.496}, "sites": [["La", "3f", 0.4082, 0, 0], ["Cr", "1a", 0, 0, 0], ["In", "3g", 0.7575, 0, 0.5], ["Ge", "2d", "1/3", "2/3", 0.5]]}}, "notes_on_the_results": {"notes": ["The formation energy is relative to double hcp La, antiferromagnetic bcc Cr, tetragonal In and diamond Ge."]}, "run_times": {"relaxation_and_ground_state": ["The learned potential PET-OMat, first guess at the structure, which DFT may not use (9 atoms): 6 s on 4 vCPUs (Intel Xeon).", "r²SCAN single point, 6 runs (9 atoms, spin-polarised): from 18 s (225 k-points, light settings) to 49 s (45 k-points) on 4 vCPUs, summing to 3.1 min.", "r²SCAN single point, 4 runs (18 atoms, spin-polarised): from 11 s (5×5×5 k-mesh, light settings) to 27 s (294 k-points) on 16 vCPUs (AMD EPYC), summing to 81 s.", "r²SCAN relaxation, 2 runs (spin-polarised, 4 steps): 16 s (9 atoms, 200 k-points) and 20 s (18 atoms, 100 k-points) on 16 vCPUs.", "r²SCAN single point with band energies (18 atoms, 294 k-points, bands at 72 k-points, spin-polarised): 1.7 min on 16 vCPUs (AMD EPYC).", "Together these used 72 vCPU-minutes."]}}